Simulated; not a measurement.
{"formula": "U2Ni2Sn", "space_group": "P4/mbm", "property": "orbital make-up of the electronic states", "method": {"name": "r²SCAN, with Löwdin's projections of the states", "program": "our DFT code", "known_error": "In our tests on 61 crystals, our DFT code and VASP agreed within 0.05 eV on a centre and 1 point on a share nine times in ten, but another choice of orbitals often changes a share by 10 to 60% of itself, and typically moves a centre by 0.1 eV, or by 0.3 for an early metal's d and 0.7 for a metal's p."}, "notes": ["Our DFT code projects the states on free atoms' orbitals, made orthogonal by Löwdin's method, and our own script averages over energy, so counts and shares are approximate.", "A shell's centre is the mean energy of the middle 80% of its filled states, over all its element's atoms, and its marks are the means around their 10% and 90% points. Its count includes its share of the bonds, so a formally empty shell has one too.", "Energies are from the Fermi level, and states are counted down to −12 eV, or −17 for U 6d, Sn 5s and Sn 5p. A shell may have gaps between its marks, so its centre is a mean and needn't be a level. Weight in a distant band can pull a mark far out, and the centre too.", "In reality the 5f states of U are much changed by spin–orbit coupling and by correlation, which are left out, so their figures are only a rough guide.", "Densities of states are of both spins, and are converged to about 5%, except beside narrow peaks and in dips. Those at the Fermi level are averaged over about 0.1 eV, so beside a steep edge they take in its tail.", "The rest of the states lies in shells that aren't named, such as most elements' outer s, or in no orbital, as between the atoms. Most metals' empty p shells aren't projected on, so their neighbours' counts and shares take in part of that weight.", "The d shell of U is wide enough to take in part of the neighbours' states, so its weight in the filled states and at the Fermi level can be too high.", "These states are calculated without spin–orbit coupling, which would split Sn 5p.", "The remaining notes are on the crystal's structure and ground state.", "A partly filled 5f shell has several states in r²SCAN, and a calculation can end in one that is up to 0.1 eV per atom above the lowest, with another gap and another ranking of the magnetic orders. In our tests, r²SCAN's volumes for metals with moments on uranium ran from 4% too small to 7% too large.", "DFT can miss strong correlation in the 5f bands of uranium, so the real states at the Fermi level may be quite different.", "r²SCAN can give a metal moments that are too large, or that the real one lacks, and can choose the wrong order."], "caution": "The crystal's structure or ground state is in some doubt; see the notes after the results.", "structure": {"cell": {"a": 7.374, "c": 3.619}, "sites": [["U", "4g", 0.1747, 0.6747, 0], ["Ni", "4h", 0.3762, 0.8762, 0.5], ["Sn", "2b", 0, 0, 0.5]], "relaxed_in": "r²SCAN", "starting_structure": "a calculated one from the Materials Project"}, "values": {"filled_shells": {"U 6d": {"electrons_per_atom": 2.9, "centre_eV": -2.77, "lower_mark_eV": -5.7, "upper_mark_eV": -0.6}, "U 5f": {"electrons_per_atom": 2.9, "centre_eV": -0.81, "lower_mark_eV": -2.5, "upper_mark_eV": -0.2}, "Ni 3d": {"electrons_per_atom": 8.7, "centre_eV": -2.4, "lower_mark_eV": -3.3, "upper_mark_eV": -1.4}, "Sn 5s": {"electrons_per_atom": 1.2, "centre_eV": -7.8, "lower_mark_eV": -8.7, "upper_mark_eV": -4.0}, "Sn 5p": {"electrons_per_atom": 2.5, "centre_eV": -2.86, "lower_mark_eV": -4.8, "upper_mark_eV": -0.8}}, "states_at_the_fermi_level_per_eV_per_atom": 0.8, "mean_states_per_eV_per_atom_in_ranges_from_the_fermi_level": {"−1.5 to 0 eV": 1.18, "−0.3 to 0 eV": 1.01, "0 to 0.3 eV": 0.98, "0 to 1.5 eV": 1.83}, "shares_at_the_fermi_level_percent": {"U 5f": 55, "U 6d": 23, "Ni 3d": 11, "Sn 5p": 4, "the rest": 7}, "states_at_the_fermi_level_per_eV_per_atom_of_its_element": {"U 6d": 0.46, "U 5f": 1.09, "Ni 3d": 0.22, "Sn 5s": 0.013, "Sn 5p": 0.17}}, "ground_state": {"method": "r²SCAN", "program": "our DFT code", "energy_above_hull_meV_per_atom": 67, "magnetic_order": "antiferromagnetic"}, "notes_on_the_results": {"notes": ["Within 1.5 eV of the Fermi level the density of states, per eV and atom and averaged over about 0.1 eV, is highest (3.48) at +1.45 eV. Within 1.5 eV of the Fermi level it is lowest (0.78) at −0.05 eV.", "The remaining notes are on the crystal's structure and ground state.", "The ground state's moments on uranium are the spins alone, without the orbital moments that spin–orbit coupling brings. The real moments on uranium, and their order, may be quite different, and in many such metals they vanish.", "The pattern of the opposed spins is in doubt, since the order that was lowest in rougher runs seems to lack a change of structure by which the ground state gained.", "Spin–orbit coupling takes the ground state's density of states at the Fermi level from 0.80 to 0.96 per eV per atom. So large a change may come from a sharp peak, and is then unreliable."]}, "run_times": {"this_property": ["Our DFT code, r²SCAN single point with density of states (20 atoms, 6×6×6 k-mesh, 11×11×11 k-mesh for the density of states, spin-polarised): 4.0 min on 16 vCPUs (AMD EPYC)."]}}